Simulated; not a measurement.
{"formula": "Tl2CS3", "space_group": "C2/c", "property": "Bader charges", "method": {"name": "r²SCAN+rVV10, with Bader's analysis of the density", "program": "our DFT code", "known_error": "In our tests on over 100 crystals, our DFT code's and VASP's mean charges of an element differed by 0.01 e in the median, and by about 0.3 e at most, in perchlorates, where our DFT code's match a calculation with all the electrons."}, "notes": ["Sites are numbered by element in the order of the structure's list, and are given only where an element's atoms differ by 0.05 e or more.", "A Bader charge is not an oxidation state: in a salt it's usually smaller, and in an alloy it also counts how the atoms share the space.", "Our own script averages the atoms' charges, and gives any maximum of the density on a bond between two like atoms of a non-metal or metalloid to those atoms.", "The values leave out spin–orbit coupling.", "The remaining notes are on the crystal's structure and ground state.", "The gap in r²SCAN+rVV10 is typically 20 to 30% too narrow, by our tests."], "caution": "The crystal's structure or ground state is in some doubt; see the notes after the results.", "structure": {"cell": {"a": 11.363, "b": 6.228, "c": 9.117, "beta": 118.25}, "sites": [["Tl", "8f", 0.1614, 0.3239, 0.1299], ["C", "4e", 0, 0.9544, 0.25], ["S", "4e", 0, 0.6782, 0.25], ["S", "8f", 0.1127, 0.0936, 0.4212]], "relaxed_in": "r²SCAN+rVV10", "starting_structure": "a calculated one from the Materials Project"}, "values": {"mean_charges_e": {"Tl": 0.62, "C": -0.59, "S": -0.22}, "charges_of_unlike_sites_e": {"S1": -0.25, "S2": -0.2}, "mean_basin_volumes_Å3": {"Tl": 28.5, "C": 10.1, "S": 25.0}}, "ground_state": {"method": "r²SCAN+rVV10", "program": "our DFT code", "energy_above_hull_meV_per_atom": 90, "magnetic_order": "none"}, "notes_on_the_results": {"notes": ["The remaining notes are on the crystal's structure and ground state.", "The crystal's relaxation moved far from the starting structure."]}, "run_times": {"this_property": ["Our DFT code, r²SCAN+rVV10 single point with Bader charges (12 atoms, 144 k-points): 9 s on 16 vCPUs (AMD EPYC)."]}}